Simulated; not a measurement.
{"formula": "K3VS4", "space_group": "Pnma", "property": "large polarons", "method": {"name": "r²SCAN+rVV10, by Fröhlich's model and Feynman's solution of it, from the band masses, the Born charges and the vibrations at Γ, with the response to a field in r²SCAN", "program": "dft", "known_error": "In our tests on six simple semiconductors and halides, the electrons' coupling lay within 20% of the value that follows from measurements in five (listed by Devreese, arXiv:cond-mat/0004497) and was half of it in CuCl (whose measured phonon we took from memory), and holes, edges of d or f bands and compounds of Pb, Bi or Po weren't tested."}, "notes": ["Masses are in electron masses, at the polar phonons' energy from each band edge, and α is the Fröhlich coupling. The model leaves out short-range forces, which can trap a carrier whatever its α.", "Here k is in the reciprocal vectors of the cell that is given.", "The remaining notes are on the crystal's structure and ground state.", "The gap in r²SCAN+rVV10 is typically 20 to 30% too narrow, by our tests."], "structure": {"cell": {"a": 9.075, "b": 10.456, "c": 9.077}, "sites": [["K", "4c", 0.1398, 0.25, 0.0886], ["K", "8d", 0.0507, 0.5437, 0.2924], ["V", "4c", 0.2163, 0.25, 0.5165], ["S", "4c", -0.0024, 0.25, 0.4232], ["S", "4c", 0.199, 0.25, 0.752], ["S", "8d", 0.1692, 0.5805, 0.9494]], "relaxed_in": "r²SCAN+rVV10", "starting_structure": "a measured one from the Crystallography Open Database"}, "values": {"electron_frohlich_coupling": 5.55, "electron_polaron_binding_meV": null, "electron_polaron_mass_m_e": null, "hole_frohlich_coupling": 4.13, "hole_polaron_binding_meV": 100, "hole_polaron_mass_m_e": 4.9, "mean_longitudinal_polar_phonon_meV": 23}, "ground_state": {"method": "r²SCAN+rVV10", "program": "dft", "energy_above_hull_meV_per_atom": 0, "magnetic_order": "none"}, "notes_on_the_results": {"notes": ["ε∞ is 3.99 and ε₀ is 7.97, and 1/ε∞ − 1/ε₀, as a mean over directions, is 0.124. The longitudinal polar modes that screen most lie between 9 and 64 meV. One mean stands for them only roughly.", "Electrons, at Γ: the conductivity mass is 2.7, and α uses ⟨√m⟩² = 2.9. Summed over the polar modes, α is 5.55, and with a mean phonon of 22 meV the length √(ħ/2mω) is 7.7 Å. The polaron is bound by 137 meV, and its mass is 17. The polaron's binding and mass count as no value, since so strongly coupled a carrier may well trap itself and hop, which a large polaron's model doesn't describe.", "Holes, at Γ: the conductivity mass is 1.6, and α uses ⟨√m⟩² = 1.7. Summed over the polar modes, α is 4.13, and with a mean phonon of 23 meV the length √(ħ/2mω) is 9.9 Å. The polaron is bound by 99.9 meV, and its mass is 4.9. Another valley at the zone-boundary point k = (0, 0.5, 0.5), 0.10 eV further from the gap, is left out."]}, "run_times": {"this_property": ["r²SCAN+rVV10 finite-difference Γ-point phonons with their ground state (32 atoms, 3×3×3 k-mesh): 4.5 min on 16 vCPUs (Intel Xeon).", "r²SCAN DFPT permittivity and Born charges with their ground state (32 atoms, 3×3×3 k-mesh, further k-points of its own for the field's response): 33 s on 16 vCPUs (Intel Xeon).", "r²SCAN+rVV10 single point with band energies, 4 runs (32 atoms, 3×3×3 k-mesh): from 7 s (bands at 4 k-points) to 23 s (bands at 56 k-points) on 16 vCPUs, summing to 56 s.", "Together these used 96 vCPU-minutes."]}}